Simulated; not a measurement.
{"formula": "HfZrPd3", "space_group": "C2/m", "property": "optical response and colour of a metal", "method": {"name": "r²SCAN", "program": "dft", "known_error": "In our tests on 21 metals, its reflectance near 633 nm missed the measured one by 4 percentage points in the median, but by 19 to 28 in copper, TiN and AuAl₂, and in an earlier test by 38 in VN."}, "notes": ["The spectrum is that of independent particles, without local fields or spin–orbit coupling. The free electrons' damping isn't calculated, but taken as 0.1 eV. The transitions between bands are smeared by 0.1 eV, and their lifetimes, which would smooth peaks and dips, are left out.", "A reflectance is a flat surface's at normal incidence, and the colour is that of its mirror reflection in daylight. They and ε are means over polarisations. The film is free-standing and has that mean ε, and the sunlight is AM1.5G. The sphere is far smaller than the wavelength, and a value for a range is a mean over photon energy. The dip is the lowest clear local minimum from 390 to 750 nm, and its place is only rough.", "The lowest plasmon is taken as the first energy at which ε₁ rises through zero with an ε₂ under 2, or under 5 if that zero is sharp. The strongest peak of energy loss can lie far higher. Over 8 eV ε₁ often grazes zero, so the plasmon can be many eV wide, and another zero could have counted. Its energy hasn't been tested against measurement."], "structure": {"cell": {"a": 10.126, "b": 3.746, "c": 9.213, "beta": 90.32}, "sites": [["Hf", "4i", 0.1416, 0, 0.07], ["Zr", "4i", 0.3574, 0, 0.4309], ["Pd", "4i", 0.0529, 0, 0.3545], ["Pd", "4i", 0.2506, 0, 0.7537], ["Pd", "4i", 0.444, 0, 0.1404]], "relaxed_in": "r²SCAN", "starting_structure": "a calculated one from the Alexandria database"}, "values": {"unscreened_plasma_energy_of_free_electrons_eV": 3.64, "least_unscreened_plasma_energy_over_polarisations_eV": 2.85, "polarisation_of_plasmon_and_onset": "in the direction in which the crystal conducts best", "lowest_plasmon_eV": 11.56, "interband_onset_eV": null, "reflectance_percent": {"450 nm": 41, "550 nm": 39, "633 nm": 43, "650 nm": 43}, "permittivity_at_633_nm": {"ε1": 2.6, "ε2": 12}, "dip_in_reflectance": {"wavelength_nm": 500, "reflectance_percent": 38}, "interband_ε2": {"0.5 eV": 65, "0.75 eV": 40, "1 eV": 30, "1.25 eV": 22, "1.5 eV": 17, "2 eV": 12, "3 eV": 14, "5 eV": 12}, "colour_CIELAB": {"L*": 69, "a*": 4, "b*": -1, "C*": 4}, "sunlight_absorbed_by_an_opaque_piece_percent": 48, "daylight_through_a_10_nm_film_percent": 36, "width_of_hyperbolic_range_eV": 0.0, "absorption_of_a_small_sphere_in_water_um2_per_um3": {"400 to 700 nm": 13, "700 to 1350 nm": 7.1}, "mean_interband_ε2_from_800_to_2500_nm": 33}, "ground_state": {"method": "r²SCAN", "program": "dft", "energy_above_hull_meV_per_atom": 93, "magnetic_order": "none"}, "notes_on_the_results": {"notes": ["The free electrons' plasma energy is 3.64 eV (4.0 along b, 4.0 at 30° from a and 2.8 at 30° from c). The plasmon is given for light polarised in the direction in which the crystal conducts best. That polarisation's ε₁ first rises through zero at 1.75 eV, but with an ε₂ of 14 that is too damped to count as a plasmon. The lowest zero that is sharp, or has little loss, is the plasmon at 11.56 eV.", "Up to 8 eV, the mean ε₂ of the transitions between bands has a local peak of 17 at 3.8 eV. For light polarised in the direction in which the crystal conducts best, the ε₂ of the transitions between bands is already over 1 at 0.3 eV, the lowest energy that is looked at, so no onset is given. A clear window, in which it stays under 1 just above the plasmon, is looked for only where the plasmon lies under 5 eV.", "At 633 nm, depending on the polarisation, the reflectance runs from 39 to 46%, a contrast of 7 points.", "The absorption of a small sphere of it in water has no strong, clear peak between 0.5 and 5 eV, but rises to 44 μm² per μm³ by 5 eV. The sphere's plasmon needs ε₁ near −3.5 and a small ε₂.", "From 3.91 eV to 4.82 eV, ε₁ is negative for one polarisation and positive for another, and that is the widest of several such stretches. But to count as hyperbolic it has to be larger in size than ε₂ in both, and no such range is 0.05 eV wide. Within that stretch it comes nearest at 4.08 eV, where ε is −1.6 + 15i at 44° from a and 1.8 + 15i at 44° from c."]}, "run_times": {"this_property": ["r²SCAN single point with independent-particle optics (10 atoms, 384 k-points, 192-point k-mesh for the optics, 196 bands, k·p interpolation between the k-points): 98 s on 16 vCPUs (Intel Xeon)."]}}